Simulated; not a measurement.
{"formula": "CeIn3", "space_group": "Pm-3m", "property": "surface energy and work function", "of": {"face": "(1 1 1)", "termination": "CeIn3, with CeIn3 at 2.71 Å beneath it as cut"}, "method": {"name": "r²SCAN on a slab", "program": "dft"}, "notes": ["The cut breaks 15.7 Ce–In (3.32 Å) and 15.7 In–In (3.32 Å) bonds per nm², for the two new faces together.", "The slab is bare and stoichiometric. A learned potential (PET-OMat) chose its cut and starting positions, from which r²SCAN relaxed it.", "The remaining notes are on the crystal's structure and ground state.", "r²SCAN leaves the 4f electron of trivalent Ce at the Fermi level, which can make an insulator a metal. A partly filled 4f shell has several states in r²SCAN, and a calculation can end in one that is up to 0.1 eV per atom above the lowest.", "r²SCAN can give a metal moments that are too large, or that the real one lacks, and can choose the wrong order."], "caution": "Some of these results are doubtful; see the notes after them.", "structure": {"cell": {"a": 4.697}, "sites": [["Ce", "1a", 0, 0, 0], ["In", "3c", 0, 0.5, 0.5]], "relaxed_in": "r²SCAN", "starting_structure": "a measured one from the Crystallography Open Database", "slab": {"atoms": 32, "thickness_A": 10.8, "surface_cell": {"a": 6.63, "b": 11.52, "gamma": 90.0}}}, "values": {"surface_energy_J_per_m2": null, "work_function_eV": null}, "ground_state": {"method": "r²SCAN", "program": "dft", "energy_above_hull_meV_per_atom": 0, "magnetic_order": "antiferromagnetic"}, "notes_on_the_results": {"notes": ["The slab, or the cell that it's set against, may not have kept the crystal's state of spins and orbitals. So its figures are unreliable, and none is given as a value.", "The remaining notes are on the crystal's structure and ground state.", "Learned potentials relaxed some other structures of this formula and put them higher, and DFT didn't calculate them, so one may still be lower.", "In its magnetic order, a distortion strains the crystal by up to 0.3%, which is averaged out in the structure that is given."], "on_the_method": {"known_error": "None applies, since it gives no value."}}, "run_times": {"this_property": ["The learned potential PET-OMat, first guess at the structure, which DFT may not use (8 atoms): 9 s on 4 vCPUs (AMD EPYC).", "The learned potential PET-OMat, screening and relaxations of candidate slabs, 3 runs (at most 96 atoms): from 23 s (1 face) to 53 s (9 faces) on 16 vCPUs, summing to 1.8 min.", "r²SCAN relaxation in a fixed cell, 4 runs (spin-polarised, cell with vacuum): from 11 min (24 atoms, 36 k-points, 4 steps) to 32 min (16 atoms, 48 k-points, 4 steps) on 16 vCPUs (AMD EPYC), summing to 77 min.", "r²SCAN relaxation in a fixed cell (32 atoms, 24 k-points, spin-polarised, cell with vacuum, 5 steps): 1.7 h on 32 vCPUs (AMD EPYC).", "r²SCAN single point, with its SCF unconverged, 2 runs (32 atoms, spin-polarised, cell with vacuum): 16 min (45 k-points) and 48 min (54 k-points) on 16 vCPUs (AMD EPYC).", "r²SCAN single point, 3 runs (32 atoms, spin-polarised, cell with vacuum): from 64 min to 2.5 h (both of those: 54 k-points) on 32 vCPUs (Intel Xeon), summing to 4.8 h.", "r²SCAN single point, 6 runs (spin-polarised): from 57 s (8 atoms, 1,134 k-points) to 53 min (24 atoms, 81 k-points, cell with vacuum) on 16 vCPUs (AMD EPYC), summing to 71 min.", "r²SCAN relaxation in a fixed cell, with its SCF unconverged, 2 runs (spin-polarised, cell with vacuum): 7.5 min (16 atoms, 48 k-points) and 30 min (32 atoms, 24 k-points) on 16 vCPUs (AMD EPYC).", "r²SCAN single point, stopped by an error (32 atoms, 54 k-points, spin-polarised, cell with vacuum): 25 min on 16 vCPUs (AMD EPYC).", "Together these used 281 vCPU-hours.", "These runs were for 5 cuts of its faces together."]}}